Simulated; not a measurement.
{"formula": "FeS2", "space_group": "Pa-3", "property": "the elastic constants, and the bulk, shear and Young's moduli", "method": {"name": "small strains, starting from the crystal as relaxed in vdW-DF3-opt2", "program": "VASP 6.6.1", "run_in": "vdW-DF3-opt2", "as_run": ["VASP strained the relaxed crystal, in vdW-DF3-opt2."], "in_general": "The cell is strained slightly along each independent direction, its atoms are relaxed, and the elastic constants are read from the stresses, in the ground state's own method and magnetic order. The moduli are Hill's means for a dense polycrystal at 0 K. They say how a perfect crystal gives at first, and nothing of when it yields or breaks. Our DFT code, VASP or ABINIT gives the forces and stresses, and our own scripts fit the constants to them. Outside our DFT code they also relax the atoms, and they correct VASP's stress for its cutoff."}, "notes": ["VASP strained the relaxed crystal, in vdW-DF3-opt2."], "values": {"bulk_modulus_in_GPa": 166, "shear_modulus_in_GPa": 142, "Young's_modulus_in_GPa": 332}, "structure": {"cell": {"a": 5.38}, "sites": [["Fe", "4a", 0, 0, 0], ["S", "8c", 0.3819, 0.3819, 0.3819]], "relaxed_in": "vdW-DF3-opt2", "starting_structure": "a measured one from the Crystallography Open Database"}, "notes_on_the_results": {"notes": ["Elastic constants in GPa (atoms relaxed under strains of about 1%): C₁₁ = 420, C₁₂ = 38.8, C₄₄ = 117.", "A polycrystal, by Hill's mean: bulk modulus 166 GPa, shear modulus 142 GPa, Young's modulus 332 GPa, Poisson's ratio 0.17."]}, "run_times": {"this_calculation": ["The learned potential PET-OMat, finite-difference Hessian to precondition DFT's relaxation, 2 runs (12 atoms): 8 s each on 4 vCPUs (AMD EPYC).", "VASP, vdW-DF3-opt2 relaxation in a fixed cell for the elastic constants, 2 runs (12 atoms, 11×11×11 k-mesh, 2 steps): 16 min each on 16 vCPUs (AMD EPYC).", "Together these used 8.6 vCPU-hours."]}}